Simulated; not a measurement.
{"property": "capture of carriers at a defect's level", "host": "bixbyite In₂O₃", "formula": "In2O3", "space_group": "Ia-3", "defect": "Pd on a site of In", "symbol": "Pd_In", "level": "(+1/0)", "lies_on": "site 1 of In's 2 kinds (6 O at a mean 2.18 Å in the crystal)", "series": ["Capture at the levels of Pd_In in bixbyite In₂O₃", "Capture at the (+1/0) level of Pd_In in bixbyite In₂O₃, alone and with a neighbouring defect", "Capture at the (+1/0) level of defects on a site of In in bixbyite In₂O₃", "Capture at the (+1/0) level of Pd on a cation's site, in several hosts"], "method": "Every value is calculated by DFT, and not measured, in our plane-wave PAW DFT code. Each is under its method's name: the screened hybrid HSE06; DD-r²SCAN, which is r²SCAN with a share of 1/ε∞ = 0.232 of unscreened exact exchange; the middle-range hybrid HISS; or plain r²SCAN, whose gap is too narrow. The cell has 160 sites, on r²SCAN's lattice, with one mean-value k-point and smooth cutoffs centred on 510 eV (HSE06 and HISS) and 540 eV (DD-r²SCAN and r²SCAN). Each charge's start came from a search of many sites, shapes and spins in r²SCAN and HSE06. HSE06 relaxed those starts. To find two states that a downhill path joins, one charge's structure is then given the other charge and relaxed. Each method relaxed both states at those spins, and followed each along the line through the minima, with closed shells kept unpolarised. Lower electronic states were searched for at both minima's structures, and not at the other points. The points take a looser SCF tolerance than the default, which moved a test's energy by under 0.2 meV. Where the carrier leaves its orbital on the defect, the difference of the two curves is extended as a straight line. Levels have Kumagai and Oba's correction (Phys. Rev. B 89, 195205), and count from that method's own band edges. The ions beyond the cell are added, as a second vibration that a point charge displaces, to the relaxation energies, Huang–Rhys factors, light, barriers and cross-sections. Cross-sections follow Alkauskas, Yan and Van de Walle (Phys. Rev. B 90, 075202), on each method's anharmonic curves. All take HSE06's electron–phonon coupling with the bands within 26 meV of the edge, uncorrected for the cell's charge, and a point charge's Sommerfeld factor at HSE06's harmonic mean mass. That analysis is by our own code. There is no spin–orbit coupling, dispersion term, vibrational entropy or narrowing of the gap by vibrations.", "lab_check": {"result": "This kind missed most of the marks that were set before it was compared with measurements. Only its levels passed. The figures are HSE06's, mostly for Si, Ge and GaN, and no gate oxide or silicon nitride was checked.", "levels": "Passed in HSE06 and DD-r²SCAN, and missed in the other two. 55 of 57 were found, and missed by 0.13 eV on average (10% of the gap), and by up to 0.67. DD-r²SCAN's missed by 0.13, HISS's by 0.18 and r²SCAN's by 0.28. Differences within a host missed by 0.14 eV, which is 90% of their mean size, though those over 0.2 eV had the right sign in 93% of pairs. The only three in oxides (Ga₂O₃ and ZnO) were all about 0.4 eV too shallow (34 to 71% of their depth). HSE06's gaps of GaN and AlN are 8% too narrow, and the other hybrids' 5 to 16% too wide. Oxides' gaps may be further off.", "relaxation_energies": "Missed. 20 were too large by 0.17 eV on average (53% of the measured mean), as an offset and not a factor, and the other hybrids' were larger still. In GaN about 0.07 eV of that comes from how the measured ones are defined. Changes within a host were good to 28%, and those over 0.1 eV had the right sign in 96% of pairs. Ten phonon energies were 37% too low, largely as they leave out the ions beyond the cell.", "light": "Missed. All 16 energies were too low, by 0.45 eV on average (17%; DD-r²SCAN's missed by 12% and HISS's by 11%) and by up to 1.3 in ZnO, though changes over 0.2 eV within a host all had the right sign. Ten widths in GaN were within 11% on average, but their order was unreliable.", "cross_sections": "Missed badly. 30 of 44 got a value. The 16 that release under three times their relaxation energy were off by a median factor of 10, and by up to 10⁵. The other 14 were off by a median factor of about 6,000, and by up to 10¹⁰ or more, nearly all too low, as were all 7 at attractive centres.", "barriers": "Missed. The cross-sections' own had a value for only 11, which missed by 0.02 eV on average, or as much as their size. Of the 16 classical barriers on the curves, 8 were under 0.1 eV, and the rest were 0.12 to 2.3 eV. So a high barrier or a small cross-section here doesn't show that the real capture is slow."}, "known_error": "A random sample, of 69 levels of 25 defects, was repeated in HSE06 in a cell about twice as large, at one k-point. In gaps over 2 eV the levels moved by 0.3% of the gap on average, the relaxation energies by 1.5% of their mean and the barriers by 5% of theirs. In narrower gaps those were 1.3%, 7% and 27%, the last mostly in a few cases. Cross-sections typically moved under twofold, but at worst by over 10⁵ (in Ge). By the later, fuller set of those repeats, about one in nine distances between the minima, and one in seven Huang–Rhys factors, moved by 10% or more. Searching 26 crossings in all coordinates changed their barriers by about 20% of their mean, and lowered 5 by over 0.1 eV. In a small cell, VASP's HSE06 repeated 172 sums of the two relaxation energies to 0.3% of their mean in the wider gaps, and to 0.5% in the narrower. In one more it ended in another electronic state, and was 55% higher. A barrier that rests on an extended curve is rough. Searching 47 defects again, with three times the random moves, found a state that was over 0.1 eV lower at 5 of their 154 stable charges (3%), all in oxides.", "definitions": "Q is the mass-weighted distance along the straight line from the higher charge's minimum (x = 0) to the lower's (x = 1). A charge's relaxation energy is its energy at the other's structure above its own minimum. Its phonon energy is from the cell's curvature along Q about that minimum, and its Huang–Rhys factor counts the phonons in its relaxation. A barrier on the curves is the least classical energy at which the two states meet, with the carrier at its band's edge. Tunnelling or a crossing off the line can make a real activation energy far lower, and a repulsive centre's field adds to it. Marcus's is (released − λ)²/4λ, for the mean relaxation energy λ, where the two are within twofold. A capture is inverted if it releases more than the final charge's relaxation energy. Light's energies are vertical ones, between the level and that band's edge. They're given where they lie in the gap and both charges keep the carrier on the defect, and don't show that it glows. A width is at half height, for a Gaussian. It takes one vibration along the line for all those in the cell, and so is narrower than they would give wherever soft and stiff ones both take part. A cross-section is for direct capture by many phonons alone, into one final structure, and is the coefficient over √(3kT/m), with the density-of-states mass. It leaves out capture through excited or hydrogen-like states, other vibrations, Auger capture and light, so a real one can be far larger. The carrier is taken to be in its band, though many oxides trap holes by themselves. A host's atom between the sites, with an empty site beside it, has sometimes just swung aside by about 1 Å, with its bonds whole. A small v is a vacancy.", "notes_with_values_in_HSE06_unless_they_name_another_method": ["In this host HSE06 traps a hole with no defect, about 0.12 eV from its band's edge. So a defect binds one only by as much as its level is deeper than that.", "Some of these results are doubtful; see the notes after them."], "band_gap_eV": {"HSE06": 2.6, "DD-r²SCAN": 3.52, "HISS": 3.55, "r²SCAN": 1.67}, "level_above_valence_band_eV": {"HSE06": 2.27, "DD-r²SCAN": 2.57, "HISS": 2.49, "r²SCAN": 1.76}, "distance_between_the_minima_u½Å": {"HSE06": 2.19, "DD-r²SCAN": 2.22, "HISS": 2.28, "r²SCAN": 2.08}, "longest_move_of_an_atom_Å": {"HSE06": 0.26, "DD-r²SCAN": 0.26, "HISS": 0.27, "r²SCAN": 0.24}, "part_of_each_relaxation_energy_from_ions_beyond_the_cell_eV": 0.22, "states": [{"charge": 1, "net_spin_μB": 0, "structure_in_HSE06": "One Pd lies on a 6-fold site of In, with 6 O at 2.02 Å.", "relaxation_energy_eV": {"HSE06": 1.2, "DD-r²SCAN": 1.26, "HISS": 1.37, "r²SCAN": 1.03}, "phonon_energy_meV": {"HSE06": 48, "DD-r²SCAN": 48, "HISS": 49, "r²SCAN": 45}, "Huang_Rhys_factor": {"HSE06": 24.0, "DD-r²SCAN": 25.0, "HISS": 26.0, "r²SCAN": 21.0}}, {"charge": 0, "net_spin_μB": 1, "structure_in_HSE06": "One Pd lies on a 6-fold site of In, with 6 O at 2.06 to 2.27 Å.", "relaxation_is_a_rough_one_from_an_extended_curve_in": "HSE06 and r²SCAN", "relaxation_energy_eV": {"HSE06": 1.2, "DD-r²SCAN": 1.27, "HISS": 1.38, "r²SCAN": 0.97}, "phonon_energy_meV": {"HSE06": 38, "DD-r²SCAN": 39, "HISS": 39, "r²SCAN": 37}, "Huang_Rhys_factor": {"HSE06": 29.0, "DD-r²SCAN": 30.0, "HISS": 33.0, "r²SCAN": 24.0}}], "electron_capture": {"reaction": "Pd_In(+1) + e⁻ → Pd_In(0)", "centre": "attractive", "energy_released_eV": {"HSE06": 0.34, "DD-r²SCAN": 0.95, "HISS": 1.05, "r²SCAN": -0.09}, "barrier_rests_on_an_extended_curve_in": "HISS", "barrier_on_the_curves_eV": {"DD-r²SCAN": 0.02, "HISS": 0.02}, "Marcus's_barrier_eV": {"HSE06": 0.16, "DD-r²SCAN": 0.02, "HISS": 0.02, "r²SCAN": 0.3}, "absorbed_light_that_frees_the_carrier_eV": {"HSE06": 1.54, "DD-r²SCAN": 2.21, "HISS": 2.42, "r²SCAN": 0.94}, "doubts_on_the_cross_section": "An attractive centre often captures much faster through its hydrogen-like states.", "direct_multiphonon_cross_section_at_300_K_cm²": {"HSE06": 2.6e-18, "DD-r²SCAN": 5.1e-16, "HISS": 5.7e-16, "r²SCAN": 4.6e-21}, "its_range_among_the_hybrids_in_decades": 2.3, "in_HSE06": {"coupling_eV_per_u½Å": 0.0055, "coupling_taken_at": "Pd_In(0)", "Sommerfeld_factor_at_300_K": 7.3, "coefficient_at_300_K_cm³_per_s": 6.4e-11, "cross_section_cm²": {"150 K": 4.7e-19, "450 K": 6.8e-18}, "its_activation_energy_near_300_K_eV": 0.07}}, "hole_capture": {"reaction": "Pd_In(0) + h⁺ → Pd_In(+1)", "centre": "neutral", "energy_released_eV": {"HSE06": 2.27, "DD-r²SCAN": 2.57, "HISS": 2.49, "r²SCAN": 1.76}, "Marcus's_barrier_eV": {"HSE06": 0.24, "DD-r²SCAN": 0.34, "HISS": 0.23, "r²SCAN": 0.14}, "emitted_light_eV": {"HSE06": 1.07, "DD-r²SCAN": 1.31, "HISS": 1.13, "r²SCAN": 0.73}, "its_width_at_0_K_eV": {"HSE06": 0.52, "DD-r²SCAN": 0.54, "HISS": 0.56, "r²SCAN": 0.48}, "direct_multiphonon_cross_section_at_300_K_cm²": {"HSE06": 7.3e-19, "DD-r²SCAN": 4.3e-20, "HISS": 7.2e-19, "r²SCAN": 1e-17}, "its_range_among_the_hybrids_in_decades": 1.2, "in_HSE06": {"coupling_eV_per_u½Å": 0.014, "coupling_taken_at": "Pd_In(0)", "Sommerfeld_factor_at_300_K": 1.0, "coefficient_at_300_K_cm³_per_s": 3.8e-12, "cross_section_cm²": {"150 K": 1.7e-19, "450 K": 2.8e-18}, "its_activation_energy_near_300_K_eV": 0.08}}, "agreement_between_methods": {"the_level_lies": {"in the gap's upper half": "HSE06, DD-r²SCAN and HISS", "outside the gap": "r²SCAN"}, "the_lower_barrier_on_the_curves_is": {"the electron's": "HSE06, DD-r²SCAN and HISS", "the hole's": "r²SCAN"}, "the_electron's_capture_is": {"not inverted": "HSE06, DD-r²SCAN, HISS and r²SCAN"}, "the_hole's_capture_is": {"inverted": "HSE06, DD-r²SCAN, HISS and r²SCAN"}, "range_of_λ_among_the_hybrids_as_percent_of_its_mean": 14}, "atoms_in_HSE06": {"orbital_that_takes_the_carrier": "By Löwdin's projections at x = 0.5 and one k-point, which can make like atoms differ, it has 44% on Pd1 (mostly d), 15% on O3 (mostly p) and 15% on O2 (mostly p), and 1% on the half of the atoms that is furthest from the defect.", "bonds_and_near_distances_that_change_most_Å_from_+1_to_0": ["O2–Pd1 2.022 → 2.274", "O3–Pd1 2.022 → 2.273", "In2–O2 2.260 → 2.155", "In1–O3 2.260 → 2.155", "In4–O2 2.206 → 2.106", "In3–O3 2.206 → 2.106"], "columns": "atom | place at x = 0, in Å from the defect's middle | move to x = 1, in Å | moments at x = 0 and 1, in μB | Bader charges likewise", "nearest_atoms": ["Pd1 | 0.00 0.00 0.00 | 0.00 0.00 0.00 | 0.00 0.63 | 1.55 1.33", "O1 | -1.28 0.87 -1.30 | 0.01 0.04 -0.04 | 0.00 0.01 | -1.15 -1.19", "O2 | 1.30 1.28 -0.87 | 0.17 0.12 -0.16 | 0.00 0.13 | -1.15 -1.24", "O3 | -1.30 -1.28 0.87 | -0.17 -0.12 0.16 | 0.00 0.13 | -1.15 -1.24", "O4 | 1.28 -0.87 1.30 | -0.01 -0.04 0.04 | 0.00 0.01 | -1.15 -1.19", "O5 | -0.87 1.30 1.28 | -0.04 0.01 0.02 | 0.00 0.02 | -1.15 -1.19", "O6 | 0.87 -1.30 -1.28 | 0.04 -0.01 -0.02 | 0.00 0.02 | -1.15 -1.19", "In1 | -2.18 -0.02 2.53 | -0.01 -0.02 0.00 | 0.00 0.00 | 1.97 1.97", "In2 | 2.18 0.02 -2.53 | 0.01 0.02 0.00 | 0.00 0.00 | 1.97 1.97", "In3 | -2.53 -2.88 -0.03 | -0.02 -0.01 0.03 | 0.00 0.01 | 1.97 1.97", "In4 | 2.53 2.88 0.03 | 0.02 0.01 -0.03 | 0.00 0.01 | 1.97 1.97", "O7 | 1.35 4.06 -1.41 | 0.00 0.09 0.00 | 0.00 0.00 | -1.31 -1.31"]}, "curves_in_HSE06": {"columns": "x | Q in u½Å | the cell's energy in eV above its own minimum, of Pd_In(+1) | of Pd_In(0). Brackets mark a point that the curve leaves out, as one charge's electrons are changing their state there or before it, and a dash one that wasn't obtained.", "points": ["-1.17 | -2.56 | 2.647 | (3.432)", "-0.91 | -1.98 | 1.439 | (2.232)", "-0.63 | -1.39 | 0.636 | (1.434)", "-0.35 | -0.76 | 0.174 | (0.979)", "0.00 | 0.00 | 0.000 | (0.809)", "0.25 | 0.55 | 0.075 | 0.529", "0.50 | 1.09 | 0.279 | 0.225", "0.75 | 1.64 | 0.587 | 0.054", "1.00 | 2.19 | 0.981 | 0.000", "1.40 | 3.06 | 1.745 | 0.123", "1.89 | 4.13 | 2.848 | 0.571", "2.43 | 5.32 | (4.107) | 1.367", "3.05 | 6.67 | (5.354) | 2.562"]}, "host_crystal": {"primitive_cell_Å": ["5.0785 5.0785 5.0785", "5.0785 -5.0785 -5.0785", "-5.0785 5.0785 -5.0785"], "supercell_matrix": [[-1, 1, 0], [-1, -1, -2], [-1, -2, -1]], "nearest_image_Å": 14.4, "means_over_directions_in_r²SCAN": {"optical_permittivity": 4.31, "static_permittivity": 10.5, "mean_longitudinal_optical_phonon_meV": 70}, "masses_of_one_band_and_valley_in_HSE06": {"electron": {"density_of_states": 0.22, "harmonic_mean": 0.22}, "hole": {"density_of_states": 5.0, "harmonic_mean": 4.4}}}, "notes_on_the_results": {"notes_with_values_in_HSE06_unless_they_name_another_method": ["In HISS the carrier changes its orbital on the defect between the minima. The curves keep to one orbital, so barriers beyond that change are less sure.", "In r²SCAN the level lies outside the gap, so one of the two charges would give up its carrier to a band."]}, "run_times": ["HSE06 relaxation and search for lower electronic states in our DFT code, 3 runs (160 atoms): 24 to 36 s each on one H100.", "HSE06 in our DFT code: both charges' relaxations, the points of both curves, and the searches for lower electronic states (160 atoms): 218 s on one H100.", "HSE06 relaxation of the perfect supercell, and band edges in the primitive cell, in our DFT code (160 atoms): 18 s on one H200.", "HSE06 electron–phonon couplings with the band edges in our DFT code (160 atoms): 163 s on one H100.", "DD-r²SCAN in our DFT code: both charges' relaxations, the points of both curves, and the searches for lower electronic states (160 atoms): 303 s on one H100.", "DD-r²SCAN relaxation of the perfect supercell, and band edges in the primitive cell, in our DFT code (160 atoms): 17 s on one H100.", "HISS in our DFT code: both charges' relaxations, the points of both curves, and the searches for lower electronic states (160 atoms): 294 s on one H100.", "HISS relaxation of the perfect supercell, and band edges in the primitive cell, in our DFT code (160 atoms): 38 s on one H200.", "r²SCAN in our DFT code: both charges' relaxations, the points of both curves, and the searches for lower electronic states (160 atoms): 1,135 s on 32 vCPUs (AMD EPYC 9755).", "r²SCAN relaxation of the perfect supercell, and band edges in the primitive cell, in our DFT code (160 atoms): 28 s on 32 vCPUs (AMD EPYC)."]}